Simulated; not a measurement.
{"formula": "AgInW2O8", "space_group": "P2/c", "property": "effective masses", "method": {"name": "r²SCAN without spin–orbit coupling or phonons, as the bare bands' conductivity masses, averaged over each edge's carriers at 300 K", "program": "The DFT code and BoltzTraP2 26.3.1"}, "notes": ["A carrier's mass is the harmonic mean over directions.", "The distance to the next band is the least at one k-point, among the states within 0.1 eV of the edge.", "Spin–orbit coupling on its heavy atoms can change the masses markedly.", "Coordinates of k are in the reciprocal axes of the conventional cell.", "The remaining notes are on the crystal's structure and ground state.", "r²SCAN puts Cu's and Ag's filled d levels too high, so such a compound's gap is typically 0.8 to 1.5 eV too narrow, and can close."], "caution": "Some of these results are doubtful; see the notes after them.", "structure": {"cell": {"a": 10.271, "b": 5.84, "c": 5.039, "beta": 90.84}, "sites": [["Ag", "2e", 0, 0.186, 0.25], ["In", "2f", 0.5, 0.1858, 0.25], ["W", "4g", 0.2597, 0.3223, 0.7549], ["O", "4g", 0.1476, 0.1319, 0.6197], ["O", "4g", 0.1714, 0.4051, 0.0622], ["O", "4g", 0.369, 0.3961, 0.4514], ["O", "4g", 0.3847, 0.1234, 0.8963]], "relaxed_in": "r²SCAN", "starting_structure": "a calculated one from the Materials Project"}, "values": {"electron_mass_mₑ": 4.1, "electron_masses_by_direction_mₑ": {"at 17° from the normal to the ab plane": 3.1, "along b": 3.7, "at 17° from a": 7.6}, "electron_density_of_states_mass_mₑ": 6.3, "effective_density_of_conduction_states_at_300_K_per_cm3": 4e+20, "conduction_bottom_at": "near k = (0.15, 0.5, −0.25)", "distance_to_the_next_conduction_band_eV": 0.07, "hole_mass_mₑ": 9.2, "hole_masses_by_direction_mₑ": {"at 24° from the normal to the ab plane": 5.9, "at 24° from a": 11, "along b": 15}, "hole_density_of_states_mass_mₑ": 9.6, "effective_density_of_valence_states_at_300_K_per_cm3": 7.4e+20, "valence_top_at": "near k = (0.31, 0.01, 0.43)", "distance_to_the_next_valence_band_eV": 0.0}, "ground_state": {"method": "r²SCAN", "program": "dft", "energy_above_hull_meV_per_atom": 0, "magnetic_order": "none"}, "notes_on_the_results": {"on_the_method": {"known_error": "We have no test on bands as narrow as its electrons' and holes', whose masses depend strongly on the functional, and whose real carriers often hop as small polarons."}}, "run_times": {"this_property": ["r²SCAN single point with band energies, 5 runs (24 atoms, 36 k-points): from 9 s (bands at 53 k-points) to 28 s (bands at 320 k-points) on 16 vCPUs (AMD EPYC), summing to 99 s.", "r²SCAN single point with band energies (24 atoms, 36 k-points, bands at 2 k-points): 16 s on 4 vCPUs (AMD EPYC).", "BoltzTraP2, band interpolation and Boltzmann transport (24 atoms, 8 bands, 538 irreducible k-points): 5 s on 4 vCPUs (AMD EPYC).", "Together these used 28 vCPU-minutes."]}}